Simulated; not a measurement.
{"material": "amorphous Sn₅₄Ga₃₇Si₉ oxide", "family": "amorphous oxide semiconductors", "design": {"base": "Sn", "second": "Si", "second_percent": 9, "third": "Ga", "third_percent": 37, "fourth": null, "fourth_percent": 0}, "nominal_atomic_percent": {"Ga": 13.14, "O": 64.48, "Si": 3.2, "Sn": 19.18}, "method": "One cell of this glass, which learned potentials quenched from the melt and DFT then relaxed. One cell's values scatter about the glass's. Springs kept the hot anions from pairing. So fast a quench leaves more disorder than a real glass has, and the composition may really crystallise or unmix. VASP then calculated the cells in r²SCAN+rVV10 at one k-point, without spin. A cell counts as relaxed if no force is over 0.15 eV/Å. A learned potential proposes how the ions follow a strain or a field, and directions in which it slides are pinned. That can leave one cell's modulus a fifth too high. The moduli are Voigt's averages, an upper bound. Neighbours are counted within 1.32 times the cation's usual distance to its three nearest anions, and their means are over the cations. The mean bond length averages each kind of bond's median. The formation energy is from the elements' crystals and molecules, whose runs had their own cutoff and k-meshes, with no correction. The electrons' responses are plain r²SCAN's. The spectrum is of independent electrons on a finer mesh, with the empty bands raised by HSE06's shift. Tauc's line is fitted where α is 30,000 to 200,000 per cm, and no gap is given where it ends well below the cells' lowest transitions. The index is at 633 nm, from ε∞ in a finite field, with that spectrum's dispersion.", "check_against_measurements": {"summary": "Against measurements on dense films and bulk glasses of oxides and oxynitrides, this method's mean error, and its root-mean-square error in a change, were: density 1% low and 5% (45 cases); Young's modulus 18% low and 21% (29 cases); index 1% high and 3% (34 cases); dielectric constant κ 3% low and 37% (76 cases); Tauc gap 13% low and 23% (31 cases, and 1 with no value). Over amorphous materials of all sorts, they were 1% high and 2% for 50 bond lengths, and 1% high and 13% for 53 coordination numbers. No formation energy or thermal conductivity was compared.", "properties": {"density": {"bar": "met", "least_change_taken_as_resolved": "12%"}, "Young's modulus": {"bar": "missed, with an error in a change of 21% (23% among films), against a bar of 11% and 64% for predicting no change", "least_change_taken_as_resolved": "26%"}, "refractive index": {"bar": "missed, with an error in a change of 4.1% among films, against a bar of 3.5% and 19% for predicting no change", "least_change_taken_as_resolved": "7%"}, "dielectric constant κ": {"bar": "missed, with an error in a change of 37% (45% among films), against a bar of 15% and 90% for predicting no change", "least_change_taken_as_resolved": "57%"}, "mean bond length": {"bar": "missed, with an error in a change of 2.7% among films, against a bar of 2% and 22% for predicting no change", "least_change_taken_as_resolved": "4%"}, "mean coordination number": {"bar": "missed, with an error in a change of 13% (15% among films), against a bar of 10% and 69% for predicting no change", "least_change_taken_as_resolved": "17%"}}}, "atoms_in_the_cell": {"Ga": 12, "O": 62, "Si": 3, "Sn": 19}, "density_g_per_cm3": 5.91, "youngs_modulus_gpa": 129.859, "mean_coordination": 5.324, "mean_bond_length_angstrom": 1.987, "formation_energy_ev_per_atom": -1.922, "bulk_modulus_gpa": 117.222, "shear_modulus_gpa": 49.362, "failures": [], "structure_from_the_learned_potential": {"cubic_cell_side_angstrom": 10.56, "positions_angstrom": {"Ga": [[9.04, 6.074, 9.845], [4.531, 4.789, 10.202], [10.513, 3.131, 9.532], [8.09, 5.995, 2.504], [7.635, 3.449, 8.839], [10.148, 5.117, 6.889], [3.63, 1.499, 10.116], [10.23, 3.21, 3.861], [7.659, 10.203, 5.578], [2.365, 7.285, 3.007], [2.444, 6.142, 6.183], [5.36, 4.35, 7.295]], "O": [[5.288, 1.086, 9.319], [8.951, 4.098, 10.245], [1.474, 3.347, 3.243], [0.709, 4.168, 8.176], [4.785, 2.562, 3.445], [3.883, 7.273, 5.697], [6.638, 2.833, 7.398], [9.195, 4.541, 2.685], [7.929, 10.442, 3.719], [9.251, 2.512, 8.29], [8.698, 7.377, 3.424], [4.952, 4.132, 1.267], [6.802, 8.557, 1.731], [9.535, 9.46, 0.768], [2.045, 4.232, 5.763], [5.144, 10.094, 3.791], [0.401, 1.561, 10.408], [1.529, 6.8, 4.572], [7.777, 6.269, 0.662], [4.326, 7.194, 2.806], [6.609, 1.27, 5.292], [8.759, 8.525, 6.567], [5.015, 6.644, 10.388], [6.453, 5.353, 3.168], [3.479, 3.191, 9.347], [7.462, 2.133, 10.385], [4.229, 4.749, 3.906], [3.223, 1.796, 1.257], [0.995, 3.966, 0.43], [1.459, 1.633, 7.384], [8.573, 5.382, 8.064], [0.208, 9.745, 8.77], [4.204, 2.813, 6.51], [7.336, 10.068, 9.742], [1.608, 6.037, 1.97], [4.704, 9.088, 0.197], [1.202, 9.465, 5.981], [6.026, 4.55, 9.061], [8.383, 7.791, 9.245], [8.876, 0.379, 6.85], [9.832, 3.661, 5.673], [2.776, 1.136, 4.684], [6.024, 0.573, 1.33], [2.744, 5.751, 10.156], [6.385, 7.942, 5.383], [9.833, 2.149, 2.275], [2.527, 0.117, 9.55], [0.19, 6.348, 10.237], [1.897, 8.409, 0.507], [6.118, 7.528, 8.113], [2.7, 9.096, 3.108], [3.167, 8.339, 8.092], [6.484, 9.994, 7.086], [6.91, 2.944, 2.637], [1.094, 0.321, 2.071], [0.789, 6.608, 6.972], [10.412, 9.12, 3.85], [6.228, 5.403, 6.047], [9.154, 6.195, 5.642], [10.539, 1.393, 4.695], [3.965, 10.437, 6.887], [3.644, 5.233, 7.523]], "Si": [[6.52, 0.787, 10.372], [1.344, 5.582, 0.474], [5.42, 4.004, 2.781]], "Sn": [[3.354, 7.723, 9.972], [6.625, 7.872, 10.371], [3.091, 3.054, 4.474], [7.561, 6.788, 6.786], [1.328, 2.261, 1.551], [5.491, 1.252, 6.988], [8.431, 3.161, 1.384], [10.14, 1.889, 6.586], [0.811, 10.055, 0.209], [8.75, 9.093, 2.507], [6.204, 1.11, 3.325], [4.914, 8.591, 6.873], [5.286, 6.445, 4.461], [8.81, 9.57, 8.383], [2.045, 10.163, 7.659], [2.523, 3.495, 7.623], [4.701, 9.099, 2.216], [1.403, 10.447, 4.047], [10.485, 7.762, 5.389]]}}, "structure_relaxed_by_dft": {"cubic_cell_side_angstrom": 10.541, "positions_angstrom": {"Ga": [[9.021, 6.061, 9.824], [4.513, 4.777, 10.178], [10.504, 3.118, 9.519], [8.07, 5.979, 2.494], [7.631, 3.451, 8.822], [10.132, 5.107, 6.872], [3.631, 1.493, 10.11], [10.206, 3.207, 3.857], [7.645, 10.145, 5.564], [2.368, 7.281, 2.993], [2.442, 6.148, 6.185], [5.359, 4.344, 7.27]], "O": [[5.283, 1.091, 9.287], [8.942, 4.095, 10.23], [1.471, 3.341, 3.245], [0.71, 4.175, 8.172], [4.778, 2.555, 3.458], [3.883, 7.276, 5.674], [6.646, 2.832, 7.368], [9.192, 4.532, 2.682], [7.927, 10.428, 3.7], [9.236, 2.494, 8.28], [8.659, 7.368, 3.423], [4.942, 4.11, 1.261], [6.792, 8.555, 1.71], [9.529, 9.43, 0.749], [2.024, 4.232, 5.758], [5.149, 10.061, 3.793], [0.409, 1.541, 10.388], [1.527, 6.79, 4.565], [7.747, 6.252, 0.654], [4.331, 7.195, 2.783], [6.593, 1.243, 5.293], [8.747, 8.518, 6.545], [5.004, 6.63, 10.377], [6.437, 5.339, 3.161], [3.467, 3.189, 9.344], [7.442, 2.134, 10.377], [4.216, 4.752, 3.902], [3.22, 1.771, 1.279], [0.993, 3.952, 0.435], [1.453, 1.633, 7.382], [8.55, 5.358, 8.045], [0.214, 9.711, 8.749], [4.192, 2.805, 6.506], [7.328, 10.056, 9.739], [1.625, 6.001, 1.979], [4.694, 9.087, 0.166], [1.193, 9.449, 5.97], [6.016, 4.538, 9.046], [8.362, 7.773, 9.201], [8.855, 0.379, 6.841], [9.8, 3.65, 5.665], [2.756, 1.146, 4.684], [5.976, 0.58, 1.332], [2.727, 5.736, 10.118], [6.387, 7.953, 5.364], [9.804, 2.127, 2.271], [2.533, 0.102, 9.536], [0.182, 6.354, 10.246], [1.913, 8.387, 0.533], [6.086, 7.499, 8.095], [2.707, 9.098, 3.107], [3.15, 8.315, 8.063], [6.48, 9.97, 7.109], [6.899, 2.937, 2.635], [1.088, 0.314, 2.073], [0.783, 6.616, 6.974], [10.395, 9.087, 3.831], [6.217, 5.405, 6.017], [9.136, 6.184, 5.619], [10.512, 1.38, 4.684], [3.957, 10.428, 6.87], [3.641, 5.239, 7.508]], "Si": [[6.502, 0.789, 10.359], [1.342, 5.569, 0.479], [5.407, 3.996, 2.78]], "Sn": [[3.347, 7.705, 9.943], [6.606, 7.858, 10.34], [3.087, 3.061, 4.477], [7.549, 6.776, 6.773], [1.323, 2.251, 1.559], [5.494, 1.252, 6.994], [8.417, 3.153, 1.382], [10.118, 1.879, 6.574], [0.824, 10.028, 0.21], [8.738, 9.073, 2.488], [6.199, 1.108, 3.331], [4.906, 8.588, 6.856], [5.283, 6.451, 4.438], [8.792, 9.562, 8.372], [2.04, 10.146, 7.642], [2.518, 3.499, 7.615], [4.69, 9.112, 2.189], [1.397, 10.425, 4.047], [10.463, 7.75, 5.377]]}}, "run_times": ["melt and quench on the learned potential PET-MAD-S 1.6 (with VASP's single points, to correct its pressure), 6 runs (96 to 104 atoms): 2,323 to 3,620 s each on 16 vCPUs (AMD EPYC, Intel Xeon).", "r²SCAN+rVV10 relaxation in VASP, 6 runs (96 to 104 atoms): 654 to 1,851 s each on 16 vCPUs (AMD EPYC, Intel Xeon).", "r²SCAN response to a field in VASP, 4 runs (99 to 104 atoms): 2,491 to 2,816 s each on 16 vCPUs (AMD EPYC).", "r²SCAN+rVV10 force constants in VASP, 4 runs (99 to 104 atoms): 1,336 to 2,220 s each on 16 vCPUs (AMD EPYC).", "r²SCAN+rVV10 elastic constants in VASP, 6 runs (96 to 104 atoms): 1,677 to 3,212 s each on 16 vCPUs (AMD EPYC).", "HSE06 levels in VASP, 4 runs (99 to 104 atoms): 271 to 543 s each on 16 vCPUs (AMD EPYC, Intel Xeon).", "r²SCAN optical spectrum in VASP, 4 runs (99 to 104 atoms): 1,767 to 2,594 s each on 16 vCPUs (AMD EPYC, Intel Xeon)."]}